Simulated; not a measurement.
{"formula": "CuAu3", "space_group": "I4/mmm", "property": "orbital make-up of the electronic states", "method": {"name": "r²SCAN, with Löwdin's projections of the states", "program": "our DFT code", "known_error": "In our tests on 61 crystals, our DFT code and VASP agreed within 0.05 eV on a centre and 1 point on a share nine times in ten, but another choice of orbitals often changes a share by 10 to 60% of itself, and typically moves a centre by 0.1 eV, or by 0.3 for an early metal's d and 0.7 for a metal's p."}, "notes": ["Our DFT code projects the states on free atoms' orbitals, made orthogonal by Löwdin's method, and our own script averages over energy, so counts and shares are approximate.", "A shell's centre is the mean energy of the middle 80% of its filled states, over all its element's atoms, and its marks are the means around their 10% and 90% points. Its count includes its share of the bonds, so a formally empty shell has one too.", "Energies are from the Fermi level, and states are counted down to −12 eV. A shell may have gaps between its marks, so its centre is a mean and needn't be a level. Weight in a distant band can pull a mark far out, and the centre too.", "Densities of states are of both spins, and are converged to about 5%, except beside narrow peaks and in dips. Those at the Fermi level are averaged over about 0.1 eV, so beside a steep edge they take in its tail.", "These states are calculated without spin–orbit coupling, which would split Au 5d."], "caution": "Some of these results are doubtful; see the notes after them.", "structure": {"cell": {"a": 3.994, "c": 8.1}, "sites": [["Cu", "2a", 0, 0, 0], ["Au", "2b", 0, 0, 0.5], ["Au", "4d", 0, 0.5, 0.25]], "relaxed_in": "r²SCAN", "starting_structure": "a calculated one from the Alexandria database"}, "values": {"filled_shells": {"Cu 3d": {"electrons_per_atom": 9.8, "centre_eV": -2.33, "lower_mark_eV": -4.0, "upper_mark_eV": -1.7}, "Au 5d": {"electrons_per_atom": 9.8, "centre_eV": -4.57, "lower_mark_eV": -6.5, "upper_mark_eV": -2.3}}, "states_at_the_fermi_level_per_eV_per_atom": 0.26, "mean_states_per_eV_per_atom_in_ranges_from_the_fermi_level": {"−1.5 to 0 eV": 0.29, "−0.3 to 0 eV": 0.25, "0 to 0.3 eV": 0.27, "0 to 1.5 eV": 0.27}, "shares_at_the_fermi_level_percent": {"Au 5d": 23, "Cu 3d": 9, "the rest": 68}, "states_at_the_fermi_level_per_eV_per_atom_of_its_element": {"Cu 3d": 0.094, "Au 5d": 0.08}}, "ground_state": {"method": "r²SCAN", "program": "our DFT code", "energy_above_hull_meV_per_atom": 17, "magnetic_order": "none"}, "notes_on_the_results": {"notes": ["Within 1.5 eV of the Fermi level the density of states, per eV and atom and averaged over about 0.1 eV, is highest (0.38) at the lower end of that range. Within 1.5 eV of the Fermi level it is lowest (0.25) at −0.15 eV.", "The rest of the states lies in shells that aren't named, such as most elements' outer s, or in no orbital, as between the atoms. At the Fermi level it is so large that the named shells are a poor description. Most metals' empty p shells aren't projected on, so their neighbours' counts and shares take in part of that weight.", "The remaining notes are on the crystal's structure and ground state.", "Another structure of this formula, one from Alexandria in space group P4/mmm, lies 14 meV per atom below the crystal."]}, "run_times": {"this_property": ["Our DFT code, r²SCAN single point with density of states (4 atoms, 10×10×10 k-mesh, 18×18×18 k-mesh for the density of states): 37 s on 4 vCPUs (Intel Xeon)."]}}